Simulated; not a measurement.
{"material": "Pnma IrSi(101) on P-3m1 NiTe₂(0001)", "family": "joints between two conductors", "design": {"substrate": "NiTe2", "film": "IrSi", "fit": 1}, "method": "One abrupt interface between two stoichiometric slabs in vacuum, at 0 K, with the film strained to the substrate. Indices are on the axes of each space group's standard setting. Each crystal was relaxed beforehand in r²SCAN+rVV10 in VASP. The learned potential PET-MAD ranked its faces and endings, and with D3 chose the arrangement, and but for magnetic metals and some other magnets set the film's thinning and inner displacements and each slab's far face, which DFT holds as they are. r²SCAN+rVV10 in our DFT code (PAW, 480 eV, dipole correction) relaxed up to 6 Å on each side of the interface, and the same atoms of each slab alone, for up to three pairs of endings. The values are those of the pair with the highest work of separation less the cost of its two cuts, which is the potential's less what the bare slabs gain in DFT.", "check_against_measurements": {"summary": "The works were compared with published values for 30 pairs. The 6 pairs of solid elements, whose values rest on estimated surface energies, were 0.27 J/m² off (root mean square), but the 24 of a metal on a carbide, nitride or boride, mostly measured as liquid drops and then raised by 28% (the median by which the solid metals' calculated surface energies exceed their liquids' measured surface tensions), were 1.3 J/m² too high on average, and their differences hardly beat predicting none (1.15 against 1.26 J/m²). The work functions of 41 faces, nearly all of elements, were 0.31 eV off, and 0.11 eV too low on average. Works between other compounds, and the distance, are unchecked. About a fifth of the library was added after this comparison: most of its magnets, ordered alloys and semimetals, every crystal of over 24 atoms, and those with Pr, Nd or a noble gas.", "properties": {"work of separation": {"bar": "missed, with an error in a change of 1.18 J/m², against a bar of 0.45 and 1.44 for predicting no change", "least_change_taken_as_resolved": "1.45 J/m²"}, "contact potential": {"bar": "missed, with an error in a change of 0.41 eV, against a bar of 0.30 and 0.82 for predicting no change", "least_change_taken_as_resolved": "0.45 eV"}}}, "warnings": ["Nothing tests whether the two crystals would react, or whether this interface could be grown. Other faces, endings or oxygen contents can give very different values."], "caution": "Some of these results are doubtful; see the notes after them.", "substrate": {"formula": "NiTe2", "space_group": "P-3m1", "lattice_lengths_A": [3.849, 3.849, 5.288], "face": "(0001)", "cells_in_the_ending": 1, "outer_planes_before_relaxing": "Te, Ni at 1.3 Å, Te at 2.6 Å", "bare_work_function_eV": 4.68}, "film": {"formula": "IrSi", "space_group": "Pnma", "lattice_lengths_A": [5.529, 3.248, 6.244], "face": "(101)", "cells_in_the_ending": 1, "outer_planes_before_relaxing": "Si, Ir₂Si at 0.7 Å, Ir₂Si at 2.5 Å", "note": "The lattice lengths are the unstrained crystal's, and the bare levels the strained film's.", "bare_work_function_eV": 5.18}, "fit": "4 cells of IrSi(101) on 9 of NiTe₂(0001), with [010] along [1-100], in 115.5 Å² and 177 atoms; the film is strained by +3.8% and +2.6% in the plane and −2.6% along its normal", "values": {"work_of_separation_J_per_m2": 1.17, "shortest_distance_across_A": 2.66, "contact_potential_eV": 0.49}, "standard_errors": {}, "definitions": {"work_of_separation_J_per_m2": "The energy to part the interface into two relaxed slabs, with the film still strained.", "shortest_distance_across_A": "The shortest distance between an atom of the substrate and one of the film.", "contact_potential_eV": "The film's work function less the substrate's, on the bare faces that join."}, "search": ["the learned potential PET-MAD, with D3's dispersion, relaxed 32 placings, and has a work of separation of 1.13 J/m² for this one", "NiTe₂ ends, before relaxing and in one cell of its face, in Te, Ni at 1.3 Å, Te at 2.6 Å", "IrSi ends, before relaxing and in one cell of its face, in Si, Ir₂Si at 0.7 Å, Ir₂Si at 2.5 Å"], "other_endings": [], "bonding": "shortest distance across 2.66 Å (Ir–Te, the film's atom first); contacts within 1.17 times their covalent radii and 0.7 Å of both atoms' shortest: Ir–Te 8.7 per nm² at 2.66–3.19 Å, Si–Te 4.3 per nm² at 2.66–2.81 Å", "structure": {"cell_A": [[0.0, 6.667, 0.0], [-17.321, -3.333, 0.0], [0.0, 0.0, 40.32]], "symbols": "Te Ni Te Te Ni Te Te Ni Te Te Ni Te Te Ni Te Te Ni Te Te Ni Te Te Ni Te Te Ni Te Te Ni Te Te Ni Te Te Ni Te Te Ni Te Te Ni Te Te Ni Te Te Ni Te Te Ni Te Te Ni Te Te Ni Te Te Ni Te Te Ni Te Te Ni Te Te Ni Te Te Ni Te Te Ni Te Te Ni Te Te Ni Te Si Si Ir Ir Ir Ir Si Si Si Si Ir Ir Ir Ir Si Si Si Si Ir Ir Ir Ir Si Si Si Si Ir Ir Ir Ir Si Si Si Si Ir Ir Ir Ir Si Si Si Si Ir Ir Ir Ir Si Si Si Si Ir Ir Ir Ir Si Si Si Si Ir Ir Ir Ir Si Si Si Si Ir Ir Ir Ir Si Si Si Si Ir Ir Ir Ir Si Si Si Si Ir Ir Ir Ir Si Si Si Si Ir Ir Ir Ir Si Si", "substrate_atoms": 81, "positions_from_the_learned_potential_A": [[-13.47, 1.11, 7.08], [-15.4, -0.01, 8.4], [-15.4, 2.22, 9.68], [-13.47, 1.11, 12.42], [-15.4, -0.0, 13.72], [-15.4, 2.22, 15.02], [-13.56, 0.93, 17.89], [-15.45, -0.09, 19.28], [-15.27, 2.32, 20.74], [-9.62, 1.11, 7.08], [-11.55, -0.01, 8.4], [-11.55, 2.22, 9.68], [-9.62, 1.11, 12.42], [-11.55, 0.0, 13.72], [-11.55, 2.22, 15.02], [-9.55, 1.21, 17.62], [-11.45, 0.04, 18.81], [-11.51, 2.32, 20.38], [-11.55, 4.44, 7.08], [-13.47, 3.33, 8.4], [-13.47, -1.12, 9.68], [-11.55, -2.22, 12.42], [-13.47, 3.33, 13.72], [-13.47, -1.11, 15.02], [-11.7, -2.25, 17.78], [-13.52, 3.19, 19.07], [-13.93, -1.1, 21.13], [-5.77, 1.11, 7.08], [-7.7, -0.01, 8.4], [-7.7, 2.22, 9.68], [-5.77, 1.11, 12.42], [-7.7, -0.0, 13.72], [-7.7, 2.22, 15.02], [-5.76, 0.96, 17.69], [-7.67, 0.05, 19.05], [-7.68, 2.33, 20.27], [-7.7, 4.44, 7.08], [-9.62, 3.33, 8.4], [-9.62, -1.12, 9.68], [-7.7, 4.44, 12.42], [-9.62, 3.33, 13.72], [-9.62, -1.11, 15.02], [-7.66, 4.51, 17.7], [-9.61, 3.38, 18.96], [-9.66, -1.02, 20.18], [-1.92, 1.11, 7.08], [-3.85, -0.01, 8.4], [-3.85, 2.22, 9.68], [-1.92, 1.11, 12.42], [-3.85, -0.0, 13.72], [-3.85, 2.22, 15.02], [-1.95, 1.06, 17.62], [-3.88, -0.06, 19.04], [-3.91, 2.32, 20.16], [-3.85, 4.44, 7.08], [-5.77, 3.33, 8.4], [-5.77, 5.55, 9.68], [-3.85, 4.44, 12.42], [-5.77, 3.33, 13.72], [-5.77, 5.56, 15.02], [-3.91, 4.43, 17.66], [-5.82, 3.26, 18.84], [-5.83, -0.93, 20.75], [-15.4, -2.23, 7.08], [-17.32, 3.33, 8.4], [-0.0, 2.22, 9.68], [-15.4, -2.22, 12.42], [0.0, 0.0, 13.72], [-0.0, 2.22, 15.02], [-15.39, -2.28, 17.92], [-0.04, 0.01, 19.09], [-0.25, 2.22, 20.41], [-0.0, 4.44, 7.08], [-1.92, 3.33, 8.4], [-1.93, 5.55, 9.68], [-0.0, 4.44, 12.42], [-1.92, 3.33, 13.72], [-1.92, 5.56, 15.02], [-17.22, 1.11, 17.83], [-1.95, 3.31, 18.9], [-1.92, 5.53, 20.27], [-11.24, -1.03, 33.24], [-15.05, -1.02, 32.77], [-13.13, 3.98, 32.68], [-8.86, -1.02, 32.53], [-6.88, 3.98, 31.02], [-11.24, -1.01, 30.91], [-9.41, 3.98, 30.93], [-13.13, 3.98, 30.32], [-15.09, -1.02, 29.37], [-10.12, -1.01, 28.8], [-8.37, 3.99, 28.68], [-12.71, -1.02, 28.64], [-10.68, 4.03, 26.93], [-15.0, -1.03, 26.97], [-13.24, 4.0, 26.84], [-8.22, 3.99, 26.27], [-10.2, -0.97, 25.3], [-13.99, -1.03, 24.67], [-12.21, 4.03, 24.6], [-7.81, -0.97, 24.61], [-14.77, 3.82, 22.96], [-10.06, -0.78, 22.84], [-8.4, 3.96, 23.01], [-11.42, 3.99, 22.43], [-2.58, 5.64, 33.24], [-6.39, -1.02, 32.77], [-4.47, 3.98, 32.68], [-0.2, 5.64, 32.53], [-15.54, 0.65, 31.02], [-2.58, 5.66, 30.91], [-0.75, 3.98, 30.93], [-4.47, 3.98, 30.32], [-6.43, -1.02, 29.37], [-1.46, 5.66, 28.8], [-17.03, 0.65, 28.68], [-4.05, 5.65, 28.64], [-2.02, 3.97, 27.02], [-6.34, -1.0, 26.96], [-4.6, 3.99, 26.85], [-16.93, 0.63, 26.31], [-1.58, 5.64, 25.37], [-5.28, -1.01, 24.73], [-3.5, 3.99, 24.72], [-16.5, 2.29, 24.67], [-5.85, 4.07, 23.03], [-1.58, 5.49, 22.94], [-16.95, 0.69, 22.93], [-3.43, 3.87, 22.39], [-11.24, 2.3, 33.24], [-15.05, 2.31, 32.77], [-13.13, 0.65, 32.68], [-8.86, 2.31, 32.53], [-6.88, 0.65, 31.02], [-11.24, 2.32, 30.91], [-9.41, 0.65, 30.93], [-13.13, 0.65, 30.32], [-15.09, 2.31, 29.37], [-10.12, 2.32, 28.8], [-8.37, 0.65, 28.68], [-12.71, 2.32, 28.64], [-10.68, 0.64, 26.99], [-14.99, 2.33, 26.96], [-13.26, 0.64, 26.82], [-8.26, 0.67, 26.31], [-10.22, 2.31, 25.39], [-13.91, 2.35, 24.75], [-12.18, 0.6, 24.67], [-7.71, 2.29, 24.65], [-14.53, 0.83, 22.94], [-10.08, 2.11, 23.09], [-8.11, 0.73, 22.83], [-12.02, 0.62, 22.35], [-2.58, 2.3, 33.24], [-6.39, 2.31, 32.77], [-4.47, 0.65, 32.68], [-0.2, 2.31, 32.53], [-15.54, -2.68, 31.02], [-2.58, 2.32, 30.91], [-0.75, 0.65, 30.93], [-4.47, 0.65, 30.32], [-6.43, 2.31, 29.37], [-1.46, 2.32, 28.8], [-17.03, -2.68, 28.68], [-4.05, 2.32, 28.64], [-1.99, 0.67, 27.0], [-6.32, 2.32, 26.99], [-4.58, 0.65, 26.85], [-16.91, -2.66, 26.29], [-1.57, 2.33, 25.35], [-5.25, 2.33, 24.72], [-3.46, 0.65, 24.71], [-16.44, -0.99, 24.61], [-5.71, 0.6, 22.98], [-1.48, 2.43, 22.98], [-17.17, -2.72, 23.03], [-3.23, 0.74, 22.41]], "relaxed_positions_A": [[-13.47, 1.11, 7.08], [-15.4, -0.01, 8.4], [-15.4, 2.22, 9.68], [-13.47, 1.11, 12.42], [-15.4, 0.0, 13.72], [-15.4, 2.22, 15.02], [-13.57, 0.92, 17.79], [-15.45, -0.04, 19.24], [-15.25, 2.37, 20.67], [-9.62, 1.11, 7.08], [-11.55, -0.01, 8.4], [-11.55, 2.22, 9.68], [-9.62, 1.11, 12.42], [-11.55, 0.0, 13.72], [-11.55, 2.22, 15.02], [-9.59, 1.19, 17.57], [-11.5, 0.04, 18.81], [-11.58, 2.38, 20.31], [-11.55, 4.44, 7.08], [-13.47, 3.33, 8.4], [-13.47, -1.12, 9.68], [-11.55, -2.22, 12.42], [-13.47, 3.33, 13.72], [-13.47, -1.11, 15.02], [-11.7, -2.24, 17.71], [-13.53, 3.19, 18.96], [-13.92, -1.06, 21.1], [-5.77, 1.11, 7.08], [-7.7, -0.01, 8.4], [-7.7, 2.22, 9.68], [-5.77, 1.11, 12.42], [-7.7, 0.0, 13.72], [-7.7, 2.22, 15.02], [-5.79, 1.02, 17.7], [-7.71, 0.05, 19.0], [-7.75, 2.3, 20.31], [-7.7, 4.44, 7.08], [-9.62, 3.33, 8.4], [-9.62, -1.12, 9.68], [-7.7, 4.44, 12.42], [-9.62, 3.33, 13.72], [-9.62, -1.11, 15.02], [-7.68, 4.49, 17.68], [-9.64, 3.36, 18.92], [-9.68, -1.03, 20.15], [-1.92, 1.11, 7.08], [-3.85, -0.01, 8.4], [-3.85, 2.22, 9.68], [-1.92, 1.11, 12.42], [-3.85, 0.0, 13.72], [-3.85, 2.22, 15.02], [-1.96, 1.08, 17.58], [-3.88, -0.03, 18.98], [-3.93, 2.32, 20.19], [-3.85, 4.44, 7.08], [-5.77, 3.33, 8.4], [-5.77, 5.55, 9.68], [-3.85, 4.44, 12.42], [-5.77, 3.33, 13.72], [-5.77, 5.56, 15.02], [-3.93, 4.42, 17.65], [-5.84, 3.32, 18.93], [-5.8, -1.0, 20.65], [-15.4, -2.23, 7.08], [-17.32, 3.33, 8.4], [-0.0, 2.22, 9.68], [-15.4, -2.22, 12.42], [0.0, 0.0, 13.72], [0.0, 2.22, 15.02], [-15.41, -2.28, 17.85], [-0.04, 0.03, 19.06], [-0.25, 2.24, 20.39], [-0.0, 4.44, 7.08], [-1.92, 3.33, 8.4], [-1.93, 5.55, 9.68], [0.0, 4.44, 12.42], [-1.92, 3.33, 13.72], [-1.92, 5.56, 15.02], [-17.22, 1.12, 17.8], [-1.96, 3.31, 18.89], [-1.92, 5.55, 20.24], [-11.18, -1.04, 33.23], [-14.99, -1.03, 32.76], [-13.07, 3.97, 32.66], [-8.8, -1.03, 32.52], [-6.82, 3.97, 31.01], [-11.18, -1.02, 30.9], [-9.35, 3.97, 30.92], [-13.07, 3.97, 30.31], [-15.03, -1.03, 29.36], [-10.06, -1.02, 28.79], [-8.31, 3.98, 28.66], [-12.65, -1.03, 28.63], [-10.65, 4.04, 26.92], [-14.99, -1.04, 26.96], [-13.2, 3.99, 26.86], [-8.22, 3.99, 26.26], [-10.19, -0.99, 25.26], [-14.0, -1.01, 24.67], [-12.23, 4.04, 24.6], [-7.81, -0.99, 24.6], [-14.76, 3.82, 22.93], [-10.03, -0.81, 22.78], [-8.39, 3.93, 22.97], [-11.36, 3.93, 22.47], [-2.52, 5.63, 33.23], [-6.33, -1.03, 32.76], [-4.41, 3.97, 32.66], [-0.14, 5.63, 32.52], [-15.48, 0.64, 31.01], [-2.52, 5.64, 30.9], [-0.69, 3.97, 30.92], [-4.41, 3.97, 30.31], [-6.37, -1.03, 29.36], [-1.4, 5.65, 28.79], [-16.97, 0.64, 28.66], [-3.99, 5.64, 28.63], [-2.0, 3.96, 27.03], [-6.32, -1.03, 26.96], [-4.55, 3.97, 26.85], [-16.94, 0.62, 26.32], [-1.56, 5.62, 25.37], [-5.27, -1.03, 24.75], [-3.48, 4.0, 24.7], [-16.5, 2.23, 24.66], [-5.84, 4.04, 23.05], [-1.57, 5.5, 22.91], [-16.98, 0.68, 22.85], [-3.44, 3.86, 22.38], [-11.18, 2.29, 33.23], [-14.99, 2.3, 32.76], [-13.07, 0.64, 32.66], [-8.8, 2.3, 32.52], [-6.82, 0.64, 31.01], [-11.18, 2.31, 30.9], [-9.35, 0.64, 30.92], [-13.07, 0.64, 30.31], [-15.03, 2.3, 29.36], [-10.06, 2.31, 28.79], [-8.31, 0.64, 28.66], [-12.65, 2.31, 28.63], [-10.66, 0.6, 26.99], [-14.96, 2.32, 26.95], [-13.21, 0.63, 26.82], [-8.25, 0.64, 26.28], [-10.22, 2.3, 25.41], [-13.9, 2.34, 24.76], [-12.17, 0.59, 24.65], [-7.7, 2.29, 24.64], [-14.54, 0.87, 22.89], [-10.09, 2.04, 23.11], [-8.08, 0.71, 22.81], [-12.02, 0.59, 22.33], [-2.52, 2.29, 33.23], [-6.33, 2.3, 32.76], [-4.41, 0.64, 32.66], [-0.14, 2.3, 32.52], [-15.48, -2.7, 31.01], [-2.52, 2.31, 30.9], [-0.69, 0.64, 30.92], [-4.41, 0.64, 30.31], [-6.37, 2.3, 29.36], [-1.4, 2.31, 28.79], [-16.97, -2.69, 28.66], [-3.99, 2.31, 28.63], [-1.96, 0.65, 26.99], [-6.29, 2.31, 26.98], [-4.54, 0.64, 26.86], [-16.89, -2.67, 26.25], [-1.57, 2.32, 25.35], [-5.23, 2.31, 24.71], [-3.46, 0.59, 24.7], [-16.44, -0.93, 24.58], [-5.69, 0.54, 22.95], [-1.48, 2.38, 22.97], [-17.13, -2.74, 23.06], [-3.26, 0.73, 22.4]], "largest_force_eV_per_A": 0.048}, "notes_on_the_results": {"warnings": ["Alone, the slab of IrSi has rearranged, moving an atom of Si by 1.8 Å. Its bare levels are that slab's, and the work is measured against it."]}, "run_times": ["structure search with the learned potential PET-MAD and D3 (177 atoms): 544 s on 16 vCPUs (AMD EPYC).", "r²SCAN+rVV10 relaxation of a slab in our DFT code, 3 runs (81 to 177 atoms): 59 to 1,439 s each on 16 vCPUs (AMD EPYC, Intel Xeon).", "r²SCAN+rVV10 single point of a slab in our DFT code (177 atoms): 250 s on 60 vCPUs (AMD EPYC).", "r²SCAN+rVV10 single point of a slab in our DFT code, 2 runs (81 to 96 atoms): 81 to 114 s each on 16 vCPUs (AMD EPYC)."]}